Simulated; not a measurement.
{"formula": "K3PdHS2O6Cl2", "space_group": "Cmc2_1", "property": "piezoelectric response", "method": {"name": "r²SCAN, from the Berry phases and stresses of strained cells, the Born charges and the vibrations at Γ, at 0 K", "program": "dft", "known_error": "In our tests of r²SCAN on three crystals like wurtzite, d₃₃ was 2 to 20% from the measured one, and a soft crystal's coefficients, or those whose electrons' and atoms' parts largely cancel, can be much further off."}, "notes": ["The remaining notes are on the crystal's structure and ground state.", "In our tests on compounds of Rh, Ir, Pd, Pt or Au with oxygen or a halogen, the gap in r²SCAN was typically 30 to 50% narrower than HSE06's, which may itself be too wide."], "structure": {"cell": {"a": 15.113, "b": 10.405, "c": 7.034}, "sites": [["K", "4a", 0, 0.1226, 0], ["K", "8b", 0.2232, 0.3571, 0.1813], ["Pd", "4a", 0, 0.2495, 0.5257], ["H", "4a", 0, 0.4924, 0.7517], ["S", "8b", 0.1091, 0.3544, 0.6822], ["Cl", "8b", 0.1119, 0.1191, 0.3752], ["O", "8b", 0.0787, 0.4882, 0.7459], ["O", "8b", 0.1286, 0.2763, 0.8534], ["O", "8b", 0.1897, 0.3745, 0.5691]], "relaxed_in": "r²SCAN", "starting_structure": "a calculated one from the Materials Project"}, "values": {"largest_longitudinal_e_C_per_m2": null, "largest_longitudinal_d_pC_per_N": null, "largest_shear_d_pC_per_N": null, "size_of_hydrostatic_d_pC_per_N": null, "largest_longitudinal_g_mV_m_per_N": null, "largest_thickness_coupling_k2_percent": null, "largest_shear_thickness_coupling_k2_percent": null, "largest_clamped_film_e31f_C_per_m2": null, "largest_harvesting_figure_GPa": null, "e_C_per_m2": null, "d_pC_per_N": null}, "ground_state": {"method": "r²SCAN", "program": "dft", "energy_above_hull_meV_per_atom": 62, "magnetic_order": "none"}, "notes_on_the_results": {"notes": ["No reliable coefficients were found. A vibration at Γ is imaginary, at 540i cm⁻¹, so in r²SCAN the crystal would distort, unless zero-point motion or heat holds it. The response to a strain is given only at a minimum. That vibration's kinetic energy is 57% H, 23% S and 18% O. Moving the atoms along the vibration at 540i cm⁻¹ would lower the space group to P2_1."]}, "run_times": {"this_property": ["r²SCAN DFPT Γ-point phonons, permittivity and Born charges with their ground state (30 atoms, 36 k-points, further k-points of its own for the field's response): 5.0 min on 16 vCPUs (Intel Xeon)."]}}